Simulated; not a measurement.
{"formula": "Sc2RuAu", "space_group": "Fm-3m", "property": "Bader charges", "method": {"name": "r²SCAN, with Bader's analysis of the density", "program": "our DFT code", "known_error": "In our tests on over 100 crystals, our DFT code's and VASP's mean charges of an element differed by 0.01 e in the median, and by about 0.3 e at most, in perchlorates, where our DFT code's match a calculation with all the electrons."}, "notes": ["A Bader charge is not an oxidation state: in a salt it's usually smaller, and in an alloy it also counts how the atoms share the space.", "Our own script averages the atoms' charges, and gives any maximum of the density on a bond between two like atoms of a non-metal or metalloid to those atoms.", "Electrons between the atoms, as in an electride, count as an atom's unless the density has a maximum there.", "The values leave out spin–orbit coupling."], "values": {"mean_charges_e": {"Sc": 1.58, "Ru": -1.5, "Au": -1.66}, "mean_basin_volumes_Å3": {"Sc": 10.4, "Ru": 24.4, "Au": 25.5}}, "structure": {"cell": {"a": 6.565}, "sites": [["Sc", "8c", 0.25, 0.25, 0.25], ["Ru", "4a", 0, 0, 0], ["Au", "4b", 0.5, 0.5, 0.5]], "relaxed_in": "r²SCAN", "starting_structure": "a calculated one from the Materials Project"}, "ground_state": {"method": "r²SCAN", "program": "our DFT code", "energy_above_hull_meV_per_atom": 86, "magnetic_order": "none"}, "notes_on_the_results": {"notes": ["The remaining notes are on the crystal's structure and ground state.", "The crystal lies 86 meV per atom above another structure of this formula, one from Alexandria in space group P4/mmm."]}, "run_times": {"this_property": ["Our DFT code, r²SCAN single point with Bader charges (4 atoms, 14×14×14 k-mesh): 11 s on 4 vCPUs (AMD EPYC)."]}}